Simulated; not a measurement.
{"formula": "Cu2ZnSiS4", "space_group": "I-42m", "property": "point defect", "of": {"defect": "Zn on Si's site"}, "method": {"name": "r²SCAN supercell at one k-point, searched from several starting structures in PBEsol, corrected for its size, and set against HSE06's band edges", "program": "VASP 6.6.1, with our DFT code for the band edges and the permittivity, and pydefect 0.10.1 for the correction"}, "notes": ["Charges from +2 to −2 were calculated, in a supercell of 48 atoms whose images lie 9.8 Å apart. There, at one mean-value k-point, away from Γ, VASP relaxed 14 defect structures with PBEsol, and then, with r²SCAN, the best at each charge that the defect held. A relaxation stops, often at its first step in the second functional, once it is predicted to gain under 4 meV more in the first or 8 meV in the second, and that gain is counted. One that runs out of steps may have up to 50 meV left. The size correction (after Kumagai and Oba) uses a static permittivity of 8.4 to 9.4 by axis.", "The remaining notes are on the crystal's structure and ground state.", "r²SCAN puts Cu's and Ag's filled d levels too high, so such a compound's gap is typically 0.6 to 1.1 eV too narrow, and can close."], "caution": "Some of these results are doubtful; see the notes after them.", "structure": {"cell": {"a": 5.225, "c": 10.486}, "sites": [["Cu", "4d", 0, 0.5, 0.25], ["Zn", "2a", 0, 0, 0], ["Si", "2b", 0, 0, 0.5], ["S", "8i", 0.2333, 0.2333, 0.3772]], "relaxed_in": "r²SCAN", "starting_structure": "a calculated one from the Alexandria database"}, "values": {"host_band_gap_eV": 2.54, "stable_charges": [0, -1, -2], "further_charges_may_be_stable": true, "transition_levels": [{"charges": "0/-1", "above_valence_band_eV": null, "below_conduction_band_eV": null}, {"charges": "-1/-2", "above_valence_band_eV": 1.3, "below_conduction_band_eV": 1.24}], "formation_energy_with_fermi_level_at_valence_band_top_eV": {"0": null, "-1": 2.04, "-2": 3.34}, "formation_energy_with_fermi_level_in_mid_gap_eV": 0.77, "growth_for_these_energies": {"favours_the_defect": "most", "chemical_potentials_from_elements_at_0_K_eV": {"Zn": -1.42, "Si": -1.19}, "in_equilibrium_with": ["solid ZnS from the Materials Project", "solid Cu₃SiS₄ from Alexandria"]}, "opposite_growth": {"chemical_potentials_from_elements_at_0_K_eV": {"Zn": -1.06, "Si": -0.28}, "in_equilibrium_with": ["solid Cu₄Si from our own calculations", "solid SiS₂ from the Materials Project", "solid Cu₅Si₂S₇ (structure by analogy)"], "adds_to_formation_energy_eV": 0.55}, "unpaired_electrons": {"0": 2, "-1": 1, "-2": 0}}, "ground_state": {"method": "r²SCAN", "program": "our DFT code", "energy_above_hull_meV_per_atom": 0, "magnetic_order": "none"}, "notes_on_the_results": {"notes": ["Aligned by the mean electrostatic potential, HSE06's valence-band top lies 0.73 eV below r²SCAN's, and its conduction-band bottom 0.15 eV above r²SCAN's, whose gap is 1.67 eV with the supercell's settings. Unless it is said below, a deep level stays put while those edges move, so its depth changes by that edge's shift.", "At a charge of 0 the hole has a wide orbital made of the band's own states, so that hole's energy is counted from the valence-band top, and moves with it from r²SCAN to HSE06. It isn't clear whether one of its orbitals shifts with a band edge from r²SCAN to HSE06, which leaves its acceptor level (between 0.06 and 0.80 eV above the valence-band top) unsettled.", "At a charge of −2, it has 4 S at 2.30 Å, where Si had 4 S at 2.15 Å. At a charge of −1, with one unpaired electron and 62% of the atoms' spin on six Cu and two S, it has 4 S at 2.30 Å, where Si had 4 S at 2.15 Å. At a charge of 0, with two unpaired electrons, it has 4 S at 2.31 Å, where Si had 4 S at 2.15 Å.", "The following capture's numbers are only for information, and aren't settled, since its level may in truth be shallow. At a charge of −2 the defect can capture a hole from the valence-band top, which frees 1.30 eV. The atoms then move, by 0.7 amu^½ Å in mass-weighted distance, and give 0.08 eV to phonons, so the emission peaks at 1.22 eV. Of that relaxation, 0.06 eV is the correction for the cell's size, mostly for the ions' polarisation beyond it. The motion and its forces are only those within the cell. They relax too little within the cell for the phonons' energy to be told from noise, but by a classical estimate the band is 0.15 eV wide at half its height at 300 K. As it came, that energy is 39 meV, for a Huang–Rhys factor of 2.1, which is only for information. The two states' parabolas cross 4.6 eV up, which is the classical barrier to capture without light. Any error in HSE06's gap passes into these energies.", "These numbers aren't settled, and are only for information. With the Fermi level at the valence-band top, the formation energy came out at 2.29 eV at a charge of +1 and 1.98 eV at 0. Counted from the valence-band top, the runs put the level (0/−1) at 0.06 eV.", "With the Fermi level at the valence-band top, the formation energy is 3.84 eV at a charge of +2. By these runs that charge is never stable, and in a larger cell the defect may not keep it.", "With the Fermi level less than 0.87 eV below the conduction-band bottom its energy is below zero, so it would form until it had pushed the Fermi level back.", "The depth of the level (−1/−2) is nearly all the valence-band top's move to HSE06's and the size correction, so it may in truth be shallow. Each charge's spin was chosen at a k-point that splits degenerate levels, and in PBEsol unless another came close there, so a higher one may be the true one. Only the nearest neighbours are listed, so longer bonds may be left out. HSE06 often makes so wide a gap too narrow, by a few tenths of an eV or, in the widest, by over 2 eV, so levels may lie further from one edge or both than is given, and one just inside the true gap may be missed. The edges' error also passes into the formation energies of charged states, and of those with a shallow or localised carrier.", "Another form of this crystal is 4 meV per atom lower, so this one may be unstable to a distortion that this supercell can't hold."], "on_the_method": {"known_error": "This sort of defect wasn't checked systematically, but donors' levels deeper than 0.1 eV were 0.4 eV from measured ones on average, and anion vacancies' 0.6 eV; formation energies were 0.5 eV off for Schottky and Frenkel pairs, nearly all in halides, and a like calculation of neutral oxygen vacancies was 0.8 eV off."}}, "run_times": {"this_property": ["Our DFT code, r²SCAN single point (8 atoms, 75 k-points): 6 s on 4 vCPUs (AMD EPYC).", "Our DFT code, HSE06 single point with band energies (8 atoms, 75 k-points, bands at 3 k-points): 46 s on 16 vCPUs (AMD EPYC).", "Our DFT code, r²SCAN single point with band energies (8 atoms, 147 k-points, bands at 4 k-points): 6 s on 4 vCPUs (AMD EPYC).", "Our DFT code, r²SCAN DFPT Γ-point phonons, permittivity and Born charges with their ground state (8 atoms, 5×5×5 k-mesh, further k-points of its own for the field's response): 24 s on 16 vCPUs (AMD EPYC).", "pydefect, finite-size charge corrections, 17 runs: 2 s each on 4 vCPUs, summing to 34 s.", "Its runs, timed or not, include those on the perfect crystal, and any on an element, but not those behind its hull of competing phases."]}}